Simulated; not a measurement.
{"formula": "ScIr2Zn", "space_group": "P4/mmm", "property": "orbital make-up of the electronic states", "method": {"name": "r²SCAN, with Löwdin's projections of the states", "program": "our DFT code", "known_error": "In our tests on 61 crystals, our DFT code and VASP agreed within 0.05 eV on a centre and 1 point on a share nine times in ten, but another choice of orbitals often changes a share by 10 to 60% of itself, and typically moves a centre by 0.1 eV, or by 0.3 for an early metal's d and 0.7 for a metal's p."}, "notes": ["Our DFT code projects the states on free atoms' orbitals, made orthogonal by Löwdin's method, and our own script averages over energy, so counts and shares are approximate.", "A shell's centre is the mean energy of the middle 80% of its filled states, over all its element's atoms, and its marks are the means around their 10% and 90% points. Its count includes its share of the bonds, so a formally empty shell has one too.", "In our tests against measurement (in arXiv:1505.05245 and arXiv:2007.11150), r²SCAN put the d states of Zn and Cd 1.6 to 3.2 eV too high.", "Energies are from the Fermi level, and states are counted down to −12 eV, or −17 for Sc 3d and Zn 3d. A shell may have gaps between its marks, so its centre is a mean and needn't be a level. Weight in a distant band can pull a mark far out, and the centre too.", "Densities of states are of both spins, and are converged to about 5%, except beside narrow peaks and in dips. Those at the Fermi level are averaged over about 0.1 eV, so beside a steep edge they take in its tail.", "The rest of the states lies in shells that aren't named, such as most elements' outer s, or in no orbital, as between the atoms. Most metals' empty p shells aren't projected on, so their neighbours' counts and shares take in part of that weight.", "The d shell of Sc is wide enough to take in part of the neighbours' states, so its weight in the filled states and at the Fermi level can be too high.", "These states are calculated without spin–orbit coupling, which would split Ir 5d."], "values": {"filled_shells": {"Sc 3d": {"electrons_per_atom": 1.9, "centre_eV": -2.48, "lower_mark_eV": -4.6, "upper_mark_eV": -0.8}, "Ir 5d": {"electrons_per_atom": 8.2, "centre_eV": -2.45, "lower_mark_eV": -4.7, "upper_mark_eV": -0.9}, "Zn 3d": {"electrons_per_atom": 10.0, "centre_eV": -6.93, "lower_mark_eV": -7.2, "upper_mark_eV": -5.8}}, "states_at_the_fermi_level_per_eV_per_atom": 0.3, "mean_states_per_eV_per_atom_in_ranges_from_the_fermi_level": {"−1.5 to 0 eV": 0.98, "−0.3 to 0 eV": 0.33, "0 to 0.3 eV": 0.29, "0 to 1.5 eV": 0.26}, "shares_at_the_fermi_level_percent": {"Ir 5d": 50, "Sc 3d": 15, "Zn 3d": 1, "the rest": 33}, "states_at_the_fermi_level_per_eV_per_atom_of_its_element": {"Sc 3d": 0.18, "Ir 5d": 0.3, "Zn 3d": 0.015}}, "structure": {"cell": {"a": 3.143, "c": 6.08}, "sites": [["Sc", "1a", 0, 0, 0], ["Ir", "2h", 0.5, 0.5, 0.2663], ["Zn", "1b", 0, 0, 0.5]], "relaxed_in": "r²SCAN", "starting_structure": "a calculated one from the Alexandria database"}, "ground_state": {"method": "r²SCAN", "program": "our DFT code", "energy_above_hull_meV_per_atom": 25, "magnetic_order": "none"}, "notes_on_the_results": {"notes": ["Within 1.5 eV of the Fermi level the density of states, per eV and atom and averaged over about 0.1 eV, is highest (1.68) at −1.05 eV. It stays above half of that from −2.83 to −0.68 eV, which reaches beyond those 1.5 eV. Within 1.5 eV of the Fermi level it is lowest (0.14) at +0.80 eV."]}, "run_times": {"this_property": ["Our DFT code, r²SCAN single point with density of states (4 atoms, 726 k-points, 4,851-point k-mesh for the density of states): 21 s on 4 vCPUs (AMD EPYC)."]}}